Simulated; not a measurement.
{"formula": "Ru2AlSi", "space_group": "P4/mmm", "property": "Mössbauer parameters", "of": {"nucleus": "99Ru"}, "method": {"name": "r²SCAN", "program": "dft", "known_error": "In our tests its isomer shifts missed 11 measured ones by 0.06 mm/s on average, of a range of 1.9."}, "notes": ["The parameters are for atoms at rest. Velocities are for the γ ray of 89.4 keV. The coupling is eQVzz, for the excited level's tabulated quadrupole moment Q of +231 mb (Stone, IAEA, INDC(NDS)-0833, 2021).", "The isomer shift is against Ru metal, from the density at the nucleus by a straight line that is fitted to the measured shifts of 11 sites. Four of those are complex ions, which we calculated in salts of our own choice. We haven't compared this nucleus's calculated couplings with measured ones."], "values": {"sites": {"Ru": {"isomer_shift_mm_per_s": -0.42, "quadrupole_coupling_mm_per_s": -0.16, "Vzz_1e21_V_per_m2": -2.1, "asymmetry": 0.17, "Vzz_axis": "at right angles to c"}}}, "structure": {"cell": {"a": 4.15, "c": 2.938}, "sites": [["Ru", "2e", 0, 0.5, 0.5], ["Al", "1a", 0, 0, 0], ["Si", "1c", 0.5, 0.5, 0]], "relaxed_in": "r²SCAN", "starting_structure": "a calculated one from the Open Quantum Materials Database"}, "ground_state": {"method": "r²SCAN", "program": "dft", "energy_above_hull_meV_per_atom": 12, "magnetic_order": "none"}, "notes_on_the_results": {"notes": ["By Löwdin's projections, Ru's d orbitals hold 7.64 electrons, and dxy + dx²−y² − (dxz + dyz)/2 − dz² is −0.09, with z along the axis of Vzz. These counts move charge from anions to cations, so they compare only between sites with like neighbours, and to about 0.03 electron. A positive imbalance makes Vzz more positive, but uneven p orbitals, which aren't counted, often outweigh it.", "The remaining notes are on the crystal's structure and ground state.", "The crystal lies 12 meV per atom above another structure of this formula, one from OQMD in space group P4/mmm too but with its atoms arranged differently."]}, "run_times": {"this_property": ["r²SCAN single point with electric field gradients (4 atoms, 19,494 k-points): 7 s on 16 vCPUs (AMD EPYC).", "r²SCAN single point with electric field gradients (4 atoms, 7,448 k-points): 28 s on 4 vCPUs (Intel Xeon).", "r²SCAN single point (4 atoms, 4,096 k-points): 17 s on 4 vCPUs (Intel Xeon).", "Together these used 4.9 vCPU-minutes."]}}